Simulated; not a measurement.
{"formula": "CsPbI2Br", "space_group": "Pnma", "property": "an insulator's quasiparticle gap, as photoemission measures it", "method": {"name": "a repeat of G₀W₀, starting from the crystal as relaxed in r²SCAN+rVV10", "program": "VASP 6.6.1", "settings": {"start": "r²SCAN"}, "as_run": ["VASP couldn't repeat G₀W₀ from r²SCAN. Its runs for the basis gave no result. GW on this cell needed more memory than we give it."], "the_first_calculation_in_general": "One step of many-body perturbation theory corrects a starting functional's band edges for screened exchange and correlation. Excitons, phonons and spin–orbit coupling, which usually lower absorption edges, are left out. Started from r²SCAN it averaged 0.1 eV above 24 simple solids' measured gaps, and started from HSE06 0.3, scattering by 0.2. From r²SCAN, shallow filled d levels left gaps too narrow, by 1.4 eV in CuCl and 0.5 in ZnO, probably partly because our basis is incomplete. Our DFT code calculates the quasiparticle levels. Our own scripts extrapolate them in plane waves and k-points, interpolate the corrections onto the crystal's denser bands, and for heavy atoms may estimate spin–orbit coupling from its effect in r²SCAN.", "caveats": ["The real perovskite has I and Br mixed. This is an ordered model of it."]}, "structure": {"cell": {"a": 8.96, "b": 11.59, "c": 8.555}, "sites": [["Cs", "4c", 0.0803, 0.25, 0.5038], ["Pb", "4a", 0, 0, 0], ["I", "8d", 0.2025, 0.5485, 0.6979], ["Br", "4c", 0.4802, 0.25, 0.5877]], "relaxed_in": "r²SCAN+rVV10", "starting_structure": "a guess, made by putting Br on a third of the I sites of the black orthorhombic CsPbI3 from the Crystallography Open Database"}, "values": {}, "notes_on_the_results": {"notes": ["VASP couldn't repeat G₀W₀ from r²SCAN. Its runs for the basis gave no result. GW on this cell needed more memory than we give it.", "On its main run's k-points VASP gives 2.83 eV and our DFT code 2.83. VASP's figure is set aside, since the two codes' PAW files differ in so small a basis."]}, "run_times": {"this_calculation": ["VASP, G₀W₀@r²SCAN quasiparticle energies with their ground state (20 atoms, 1 k-point, 2,220 bands, 100 eV screening cutoff): 33 min on 60 vCPUs (AMD EPYC).", "VASP, G₀W₀@r²SCAN quasiparticle energies with their ground state, out of memory (20 atoms, 1 k-point, 165 eV screening cutoff): 10 min on 60 vCPUs (AMD EPYC).", "Together these used 44 vCPU-hours."]}}